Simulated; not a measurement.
{"formula": "KBaVO4", "space_group": "Pnma", "property": "infrared spectrum", "method": {"name": "r²SCAN, from the harmonic vibrations at Γ and the Born charges", "program": "dft", "known_error": "In our tests of r²SCAN on 200 measured infrared and Raman lines of 41 crystals, half of the frequencies were within 1.6% and nine in ten within 7%, soft ones worst, but no intensity was compared with a measurement."}, "notes": ["By symmetry, the optical modes are 13Ag + 8B1g + 13B2g + 8B3g, seen in Raman spectra alone; 12B1u + 7B2u + 12B3u, seen in infrared spectra alone; and 8Au, seen in neither.", "Only a few kinds of bond are examined in naming a mode's motion, so it may also stretch others.", "The lines are at their harmonic, transverse frequencies, and a negative one is imaginary. Stability away from Γ wasn't calculated. Intensities are areas, averaged over directions and for a mole of the formula as it's written. A relative one has the largest as 100, and is null where symmetry forbids the line. Brackets give the direction of the field that is absorbed. Only the main shares of the kinetic energy are given.", "The remaining notes are on the crystal's structure and ground state.", "In a chromate or an alkali metal's vanadate, the gap in r²SCAN can be too wide, as four were by 15 to 23% in our tests."], "caution": "Some of these results are doubtful; see the notes after them.", "values": {"infrared_active_lines": 31, "strongest_line_cm-1": 810, "its_intensity_km_per_mol": 1258, "total_intensity_km_per_mol": 4122, "highest_polar_longitudinal_frequency_cm-1": 910, "lines": [{"frequency_cm-1": -10, "symmetry": "Au", "relative_intensity": null, "raman_active": false, "kinetic_energy": "O 47%, Ba 36%"}, {"frequency_cm-1": 48, "symmetry": "B3g", "relative_intensity": null, "raman_active": true, "kinetic_energy": "Ba 70%, O 25%"}, {"frequency_cm-1": 53, "symmetry": "B1g", "relative_intensity": null, "raman_active": true, "kinetic_energy": "Ba 68%, O 21%"}, {"frequency_cm-1": 53, "symmetry": "Ag", "relative_intensity": null, "raman_active": true, "kinetic_energy": "Ba 47%, O 34%"}, {"frequency_cm-1": 61, "symmetry": "B2u (∥ b)", "relative_intensity": 4, "raman_active": false, "kinetic_energy": "O 83%", "motion": "turns VO₄ groups"}, {"frequency_cm-1": 68, "symmetry": "B3g", "relative_intensity": null, "raman_active": true, "kinetic_energy": "O 89%", "motion": "turns VO₄ groups"}, {"frequency_cm-1": 76, "symmetry": "Au", "relative_intensity": null, "raman_active": false, "kinetic_energy": "Ba 37%, O 30%, K 22%"}, {"frequency_cm-1": 76, "symmetry": "B1u (∥ c)", "relative_intensity": 2, "raman_active": false, "kinetic_energy": "K 60%, O 19%, V 15%"}, {"frequency_cm-1": 80, "symmetry": "B2g", "relative_intensity": null, "raman_active": true, "kinetic_energy": "K 65%, Ba 23%"}, {"frequency_cm-1": 84, "symmetry": "Ag", "relative_intensity": null, "raman_active": true, "kinetic_energy": "Ba 78%"}, {"frequency_cm-1": 88, "symmetry": "B3u (∥ a)", "relative_intensity": 0, "raman_active": false, "kinetic_energy": "K 77%, Ba 23%"}, {"frequency_cm-1": 89, "symmetry": "B1g", "relative_intensity": null, "raman_active": true, "kinetic_energy": "K 43%, O 35%"}, {"frequency_cm-1": 96, "symmetry": "Ag", "relative_intensity": null, "raman_active": true, "kinetic_energy": "K 87%"}, {"frequency_cm-1": 104, "symmetry": "B3u (∥ a)", "relative_intensity": 0, "raman_active": false, "kinetic_energy": "Ba 77%, K 16%"}, {"frequency_cm-1": 105, "symmetry": "B2u (∥ b)", "relative_intensity": 0, "raman_active": false, "kinetic_energy": "O 43%, K 40%, Ba 17%"}, {"frequency_cm-1": 105, "symmetry": "B1u (∥ c)", "relative_intensity": 2, "raman_active": false, "kinetic_energy": "K 66%"}, {"frequency_cm-1": 105, "symmetry": "B3g", "relative_intensity": null, "raman_active": true, "kinetic_energy": "K 57%, O 23%"}, {"frequency_cm-1": 114, "symmetry": "B2g", "relative_intensity": null, "raman_active": true, "kinetic_energy": "Ba 62%, K 19%"}, {"frequency_cm-1": 117, "symmetry": "Ag", "relative_intensity": null, "raman_active": true, "kinetic_energy": "K 78%"}, {"frequency_cm-1": 119, "symmetry": "Au", "relative_intensity": null, "raman_active": false, "kinetic_energy": "K 47%, O 37%"}, {"frequency_cm-1": 121, "symmetry": "B1g", "relative_intensity": null, "raman_active": true, "kinetic_energy": "O 68%, K 31%", "motion": "turns VO₄ groups"}, {"frequency_cm-1": 122, "symmetry": "B2u (∥ b)", "relative_intensity": 10, "raman_active": false, "kinetic_energy": "O 46%, K 46%"}, {"frequency_cm-1": 122, "symmetry": "B2g", "relative_intensity": null, "raman_active": true, "kinetic_energy": "K 75%, Ba 22%"}, {"frequency_cm-1": 123, "symmetry": "B3u (∥ a)", "relative_intensity": 0, "raman_active": false, "kinetic_energy": "K 60%, Ba 25%"}, {"frequency_cm-1": 129, "symmetry": "Au", "relative_intensity": null, "raman_active": false, "kinetic_energy": "O 65%, K 22%", "motion": "turns VO₄ groups"}, {"frequency_cm-1": 130, "symmetry": "Ag", "relative_intensity": null, "raman_active": true, "kinetic_energy": "O 38%, Ba 37%, V 21%"}, {"frequency_cm-1": 134, "symmetry": "B3g", "relative_intensity": null, "raman_active": true, "kinetic_energy": "O 42%, K 35%, V 22%", "motion": "shifts VO₄ groups"}, {"frequency_cm-1": 135, "symmetry": "B2g", "relative_intensity": null, "raman_active": true, "kinetic_energy": "Ba 31%, O 27%, K 24%"}, {"frequency_cm-1": 137, "symmetry": "B1u (∥ c)", "relative_intensity": 8, "raman_active": false, "kinetic_energy": "O 37%, K 30%, Ba 18%"}, {"frequency_cm-1": 143, "symmetry": "B1g", "relative_intensity": null, "raman_active": true, "kinetic_energy": "O 47%, K 23%, V 20%", "motion": "shifts VO₄ groups"}, {"frequency_cm-1": 152, "symmetry": "B2u (∥ b)", "relative_intensity": 8, "raman_active": false, "kinetic_energy": "O 69%, Ba 21%", "motion": "turns VO₄ groups"}, {"frequency_cm-1": 154, "symmetry": "B1u (∥ c)", "relative_intensity": 1, "raman_active": false, "kinetic_energy": "Ba 75%, K 19%"}, {"frequency_cm-1": 154, "symmetry": "B3u (∥ a)", "relative_intensity": 15, "raman_active": false, "kinetic_energy": "O 39%, V 24%, K 21%", "motion": "shifts VO₄ groups"}, {"frequency_cm-1": 156, "symmetry": "B1u (∥ c)", "relative_intensity": 5, "raman_active": false, "kinetic_energy": "O 76%, Ba 17%", "motion": "turns VO₄ groups"}, {"frequency_cm-1": 158, "symmetry": "Au", "relative_intensity": null, "raman_active": false, "kinetic_energy": "O 84%", "motion": "turns VO₄ groups"}, {"frequency_cm-1": 160, "symmetry": "B2g", "relative_intensity": null, "raman_active": true, "kinetic_energy": "O 75%, Ba 18%", "motion": "turns VO₄ groups"}, {"frequency_cm-1": 160, "symmetry": "B3g", "relative_intensity": null, "raman_active": true, "kinetic_energy": "O 81%", "motion": "turns VO₄ groups"}, {"frequency_cm-1": 161, "symmetry": "Ag", "relative_intensity": null, "raman_active": true, "kinetic_energy": "O 59%, V 20%"}, {"frequency_cm-1": 162, "symmetry": "B2g", "relative_intensity": null, "raman_active": true, "kinetic_energy": "O 37%, Ba 36%"}, {"frequency_cm-1": 169, "symmetry": "Ag", "relative_intensity": null, "raman_active": true, "kinetic_energy": "O 58%, V 22%, Ba 17%"}, {"frequency_cm-1": 169, "symmetry": "B1g", "relative_intensity": null, "raman_active": true, "kinetic_energy": "O 90%", "motion": "turns VO₄ groups"}, {"frequency_cm-1": 169, "symmetry": "B1u (∥ c)", "relative_intensity": 4, "raman_active": false, "kinetic_energy": "O 46%, Ba 24%, V 20%"}, {"frequency_cm-1": 176, "symmetry": "B3u (∥ a)", "relative_intensity": 0, "raman_active": false, "kinetic_energy": "O 87%", "motion": "turns VO₄ groups"}, {"frequency_cm-1": 183, "symmetry": "B2g", "relative_intensity": null, "raman_active": true, "kinetic_energy": "O 47%, V 43%", "motion": "shifts VO₄ groups"}, {"frequency_cm-1": 183, "symmetry": "B3u (∥ a)", "relative_intensity": 4, "raman_active": false, "kinetic_energy": "O 48%, V 39%", "motion": "shifts VO₄ groups"}, {"frequency_cm-1": 311, "symmetry": "Au", "relative_intensity": null, "raman_active": false, "kinetic_energy": "O 100%", "motion": "bends VO₄ groups"}, {"frequency_cm-1": 319, "symmetry": "B2u (∥ b)", "relative_intensity": 0, "raman_active": false, "kinetic_energy": "O 100%", "motion": "bends VO₄ groups"}, {"frequency_cm-1": 322, "symmetry": "B1g", "relative_intensity": null, "raman_active": true, "kinetic_energy": "O 98%", "motion": "bends VO₄ groups"}, {"frequency_cm-1": 330, "symmetry": "Ag", "relative_intensity": null, "raman_active": true, "kinetic_energy": "O 99%", "motion": "bends VO₄ groups"}, {"frequency_cm-1": 334, "symmetry": "B3g", "relative_intensity": null, "raman_active": true, "kinetic_energy": "O 99%", "motion": "bends VO₄ groups"}, {"frequency_cm-1": 335, "symmetry": "B3u (∥ a)", "relative_intensity": 0, "raman_active": false, "kinetic_energy": "O 96%", "motion": "bends VO₄ groups"}, {"frequency_cm-1": 346, "symmetry": "B2g", "relative_intensity": null, "raman_active": true, "kinetic_energy": "O 99%", "motion": "bends VO₄ groups"}, {"frequency_cm-1": 346, "symmetry": "B1u (∥ c)", "relative_intensity": 0, "raman_active": false, "kinetic_energy": "O 91%", "motion": "bends VO₄ groups"}, {"frequency_cm-1": 363, "symmetry": "B3u (∥ a)", "relative_intensity": 1, "raman_active": false, "kinetic_energy": "O 81%, V 18%", "motion": "bends VO₄ groups"}, {"frequency_cm-1": 364, "symmetry": "Au", "relative_intensity": null, "raman_active": false, "kinetic_energy": "O 74%, V 26%", "motion": "bends VO₄ groups"}, {"frequency_cm-1": 368, "symmetry": "B2u (∥ b)", "relative_intensity": 0, "raman_active": false, "kinetic_energy": "O 73%, V 26%", "motion": "bends VO₄ groups"}, {"frequency_cm-1": 375, "symmetry": "Ag", "relative_intensity": null, "raman_active": true, "kinetic_energy": "O 79%, V 20%", "motion": "bends VO₄ groups"}, {"frequency_cm-1": 375, "symmetry": "B2g", "relative_intensity": null, "raman_active": true, "kinetic_energy": "O 79%, V 20%", "motion": "bends VO₄ groups"}, {"frequency_cm-1": 377, "symmetry": "B1u (∥ c)", "relative_intensity": 0, "raman_active": false, "kinetic_energy": "O 76%, V 24%", "motion": "bends VO₄ groups"}, {"frequency_cm-1": 380, "symmetry": "B1g", "relative_intensity": null, "raman_active": true, "kinetic_energy": "O 78%, V 20%", "motion": "bends VO₄ groups"}, {"frequency_cm-1": 384, "symmetry": "B3g", "relative_intensity": null, "raman_active": true, "kinetic_energy": "O 78%, V 22%", "motion": "bends VO₄ groups"}, {"frequency_cm-1": 386, "symmetry": "B3u (∥ a)", "relative_intensity": 4, "raman_active": false, "kinetic_energy": "O 78%, V 22%", "motion": "bends VO₄ groups"}, {"frequency_cm-1": 389, "symmetry": "B2g", "relative_intensity": null, "raman_active": true, "kinetic_energy": "O 86%", "motion": "bends VO₄ groups"}, {"frequency_cm-1": 390, "symmetry": "Ag", "relative_intensity": null, "raman_active": true, "kinetic_energy": "O 82%, V 17%", "motion": "bends VO₄ groups"}, {"frequency_cm-1": 398, "symmetry": "B1u (∥ c)", "relative_intensity": 1, "raman_active": false, "kinetic_energy": "O 85%", "motion": "bends VO₄ groups"}, {"frequency_cm-1": 796, "symmetry": "Ag", "relative_intensity": null, "raman_active": true, "kinetic_energy": "O 65%, V 35%", "motion": "stretches V–O antisymmetrically"}, {"frequency_cm-1": 805, "symmetry": "B1u (∥ c)", "relative_intensity": 73, "raman_active": false, "kinetic_energy": "O 67%, V 33%", "motion": "stretches V–O antisymmetrically"}, {"frequency_cm-1": 810, "symmetry": "B2u (∥ b)", "relative_intensity": 100, "raman_active": false, "kinetic_energy": "O 63%, V 37%", "motion": "stretches V–O antisymmetrically"}, {"frequency_cm-1": 812, "symmetry": "B1g", "relative_intensity": null, "raman_active": true, "kinetic_energy": "O 63%, V 37%", "motion": "stretches V–O antisymmetrically"}, {"frequency_cm-1": 814, "symmetry": "B3g", "relative_intensity": null, "raman_active": true, "kinetic_energy": "O 64%, V 36%", "motion": "stretches V–O antisymmetrically"}, {"frequency_cm-1": 815, "symmetry": "Au", "relative_intensity": null, "raman_active": false, "kinetic_energy": "O 64%, V 36%", "motion": "stretches V–O antisymmetrically"}, {"frequency_cm-1": 816, "symmetry": "B2g", "relative_intensity": null, "raman_active": true, "kinetic_energy": "O 66%, V 34%", "motion": "stretches V–O antisymmetrically"}, {"frequency_cm-1": 817, "symmetry": "B3u (∥ a)", "relative_intensity": 66, "raman_active": false, "kinetic_energy": "O 68%, V 32%", "motion": "stretches V–O antisymmetrically"}, {"frequency_cm-1": 839, "symmetry": "B1u (∥ c)", "relative_intensity": 13, "raman_active": false, "kinetic_energy": "O 69%, V 31%", "motion": "stretches V–O antisymmetrically"}, {"frequency_cm-1": 839, "symmetry": "Ag", "relative_intensity": null, "raman_active": true, "kinetic_energy": "O 66%, V 34%", "motion": "stretches V–O antisymmetrically"}, {"frequency_cm-1": 854, "symmetry": "B2g", "relative_intensity": null, "raman_active": true, "kinetic_energy": "O 87%", "motion": "stretches V–O"}, {"frequency_cm-1": 855, "symmetry": "B3u (∥ a)", "relative_intensity": 2, "raman_active": false, "kinetic_energy": "O 96%", "motion": "stretches V–O"}, {"frequency_cm-1": 860, "symmetry": "Ag", "relative_intensity": null, "raman_active": true, "kinetic_energy": "O 99%", "motion": "stretches V–O symmetrically"}, {"frequency_cm-1": 862, "symmetry": "B1u (∥ c)", "relative_intensity": 2, "raman_active": false, "kinetic_energy": "O 97%", "motion": "stretches V–O symmetrically"}, {"frequency_cm-1": 873, "symmetry": "B2g", "relative_intensity": null, "raman_active": true, "kinetic_energy": "O 78%, V 22%", "motion": "stretches V–O"}, {"frequency_cm-1": 897, "symmetry": "B3u (∥ a)", "relative_intensity": 0, "raman_active": false, "kinetic_energy": "O 71%, V 29%", "motion": "stretches V–O antisymmetrically"}]}, "structure": {"cell": {"a": 7.772, "b": 5.887, "c": 10.393}, "sites": [["K", "4c", 0.1607, 0.25, 0.0768], ["Ba", "4c", 0.4932, 0.25, 0.8051], ["V", "4c", 0.2304, 0.25, 0.4177], ["O", "4c", 0.0114, 0.25, 0.4238], ["O", "4c", 0.308, 0.25, 0.5726], ["O", "8d", 0.2015, 0.5104, 0.8398]], "relaxed_in": "r²SCAN", "starting_structure": "a measured one from the Crystallography Open Database"}, "ground_state": {"method": "r²SCAN", "program": "dft", "energy_above_hull_meV_per_atom": 0, "magnetic_order": "none"}, "notes_on_the_results": {"notes": ["The Born charges, as means over directions and each element's atoms, are 1.21 for K, 2.88 for Ba, 3.19 for V and −1.82 for O. A line's dipole needn't follow from the mean Born charges, since their principal values run from −3.55 to −0.89 for O.", "The lowest vibration at Γ, at 10i cm⁻¹, is too near zero to tell whether the crystal would distort."]}, "run_times": {"this_property": ["r²SCAN DFPT Γ-point phonons, permittivity and Born charges with their ground state (28 atoms, 24 k-points, further k-points of its own for the field's response): 4.8 min on 4 vCPUs (Intel Xeon Platinum 8259CL)."]}}